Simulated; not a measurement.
{"subject": "Diffusion of one F adatom on bare wurtzite ZnO(10-10)", "series": ["Adatoms on bare wurtzite ZnO(10-10), in which the adatom changes", "F adatoms on bare faces of compounds and semiconductors, in which the substrate changes"], "substrate": "The cell has Zn₆₄O₆₄ and one adatom, in 12.90 × 10.39 Å at 90°, and is 24.8 Å high. The slab was cut from the bulk crystal, with 4 bilayers, of which the lowest 2 are held. Its back is bare. Its lattice constants are r²SCAN+rVV10's. The clean slab was relaxed in each semilocal method, also from one random shake, which found nothing lower by over 0.02 eV.", "method": {"r²SCAN+rVV10": "Plane-wave PAW in the DFT code, with a cutoff of 570 eV (the middle of a smooth one), 2 × 2 k-points shifted off Γ, Gaussian smearing of 0.01 eV extrapolated to zero, and a dipole correction. Spin is collinear, with a free moment. Each site and saddle is converged to 0.03 eV/Å on DFT's own forces, and each saddle's DFT curvature along its path is negative or nearly zero, unless a doubt says otherwise. Forces had an SCF tolerance of 1e-6 eV an atom, which is looser than the default. Each energy had the default, and the program's search for lower electronic states.", "rev-vdW-DF2": "Converged in the same way in the same cell, with a cutoff of 510 eV. r²SCAN+rVV10's points didn't give its barriers, so it had a search of its own, from those paths.", "PBEsol": "Converged in the same way in the same cell, with a cutoff of 510 eV. Its points began at r²SCAN+rVV10's, and it had no search of its own for other sites or paths.", "HSE06+D3(BJ)": "Single points on r²SCAN+rVV10's structures, at 510 eV, with the search for lower electronic states. D3 has its published weights, under which its coefficients can jump along a path, so the barriers are HSE06's without it. Only each route's highest saddle was repeated.", "search": "The learned potential PET-MAD-S v1.6.0, corrected to this case's 51 r²SCAN+rVV10 points, proposed the structures. From 18 unlike places it found 2 sites and traced 5 paths between sites. Exchange with the surface's atoms isn't covered. Every energy here is DFT's, but which sites a saddle joins, and the stability of each point in other directions, rest on that corrected potential. One more round let routes stop at minima beneath the surface that lie above the lowest site, and gave no clearly lower route on the corrected potential.", "left_out": "The energies have no zero-point or thermal part, and no spin–orbit coupling. The cell is neutral, and the surface has no defects but those named."}, "known_errors": ["Against 87 measured barriers on flat faces, mostly of metals, r²SCAN+rVV10's median error is 26% (0.08 eV), more often too high than too low, which misses our mark of 20%. Between cases that share an adatom or a substrate and differ by over 0.1 eV, it has the right order in 169 of 186 pairs, with a mean error of 47% of the mean difference. The measurements have errors too, and those of different laboratories sometimes differ severalfold. Only 9 of them aren't on metals (Ge(001), Si(001), TiO2(110), graphene), and there the median error is 31% (0.09 eV), or 26% in PBEsol.", "Against 26 measured adsorption energies of metal atoms, nearly all on metals, r²SCAN+rVV10's median error is 26% (0.53 eV; always guessing the measured median gives 15%), and it binds too strongly in 21. That misses our mark of 10%.", "A harder search from other starts, begun on another potential, was made for 19 random cases of this sort (4 slower ones, on the less symmetric faces above all, had not ended, and may do worse). It changed 1 of 18 barriers by over 0.03 eV (+0.12 eV), and 3 more had a value in only one of the searches. Rearranged structures are only met by chance, and it met one over 0.1 eV below the usual search's lowest in 4 of those cases. In one its lowest site was 0.1 eV (3%) lower.", "Thicker or wider slabs of this sort weren't tried with an adatom."], "meanings": "An adsorption energy is from the clean slab and the free atom, and is negative where the atom binds. A barrier for hopping is the highest saddle on the lowest route that was found from the adatom's lowest site to a copy of it, less that site's energy. A structure counts as rearranged, and not as a site, if an atom of the slab has left its place, or if the adatom lies over 2 Å below where it would touch the slab from above (by covalent radii).", "doubts": ["Some of these results are doubtful; see the notes after them."], "energies_eV": {"barrier for hopping, in the easiest direction": {"r²SCAN+rVV10": 0.398, "rev-vdW-DF2": 0.34, "PBEsol": 0.316, "HSE06": 0.391}, "barrier for hopping, in any other direction": {"r²SCAN+rVV10": 1.733, "rev-vdW-DF2": 1.705, "PBEsol": 1.724, "HSE06": 1.26}, "adsorption energy": {"r²SCAN+rVV10": -2.857, "rev-vdW-DF2": -3.06, "PBEsol": -3.081, "HSE06+D3(BJ)": -1.815}}, "agreement_between_methods": ["The barrier for hopping spans 0.082 eV among these 4 methods, or 23% of their mean size.", "The adsorption energy spans 1.266 eV among these 4 methods, or 47% of their mean size.", "They agree on the sign of each energy that more than one of them gives."], "rates_per_second": {"about": "At 25, 100, 250 and 400 °C, for crossing one copy of that saddle from the site that its barrier counts from, by transition-state theory with no tunnelling or recrossing. Every method takes r²SCAN+rVV10's prefactors, which treat the adatom alone, on a held slab, as a quantum harmonic oscillator. The prefactors haven't been checked against measurements, and an error of 0.1 eV in a barrier changes a rate 49-fold at 25 °C and 5.6-fold at 400 °C.", "hopping, in the easiest direction": {"prefactor": "8.2e12, 8.3e12, 8.3e12, 8.4e12 (from vibrations of 4.4, 8.1 and 11.6 THz at the site, and 3.2 and 15.4 THz across the saddle)", "r²SCAN+rVV10": "1.5e6, 3.5e7, 1.2e9, 8.8e9", "rev-vdW-DF2": "1.5e7, 2.1e8, 4.4e9, 2.4e10", "PBEsol": "3.7e7, 4.5e8, 7.5e9, 3.6e10", "HSE06": "2.0e6, 4.3e7, 1.4e9, 9.9e9", "fastest_over_slowest": "24, 13, 6.2, 4.1"}, "hopping, in any other direction": {"prefactor": "7.4e12, 7.2e12, 7.0e12, 7.0e12 (from vibrations of 4.4, 8.1 and 11.6 THz at the site, and 5.5 and 10.8 THz across the saddle)", "r²SCAN+rVV10": "3.8e-17, 2.8e-11, 1.4e-4, 7.4e-1", "rev-vdW-DF2": "1.1e-16, 6.7e-11, 2.6e-4, 1.2e0", "PBEsol": "5.3e-17, 3.7e-11, 1.7e-4, 8.6e-1", "HSE06": "3.7e-9, 6.9e-5, 5.1e0, 2.6e3", "fastest_over_slowest": "9.9e7, 2.4e6, 3.6e4, 3.5e3"}}, "routes_in_r²SCAN+rVV10": {"barrier for hopping, in the easiest direction": "The route runs along [1-210]. On the corrected potential the route has 3 moves, of 1.1, 1.6 and 1.1 Å, and advances by (-3.2, 0.0) Å.", "barrier for hopping, in any other direction": "The route runs across [1-210]. On the corrected potential the route has 2 moves, of 4.5 and 1.1 Å, and advances by (0.0, 5.2) Å."}, "sites_and_saddles_in_r²SCAN+rVV10": {"lowest site": {"nearest_neighbours_A": "2 Zn at 1.99", "height_over_the_clean_slab's_outermost_atom_A": 1.36, "most_displaced_atom_of_the_slab": "Zn, by 0.43 Å", "adatom's_Bader_charge_e": -0.76, "adatom's_Hirshfeld_moment_muB": 0.0, "cell's_moment_muB": 1.0, "highest_filled_and_lowest_empty_level_at_the_sampled_k_points_from_the_vacuum_eV": {"HSE06+D3(BJ)": [-7.06, -6.84]}, "atoms_around_the_adatom_A": "F 0.00 0.00 0.00; Zn -1.43 0.34 -1.34; Zn 1.43 0.34 -1.34; O 0.00 -0.40 -2.52; O 1.61 2.22 -1.43; O -1.61 2.22 -1.43; Zn 0.00 -2.29 -2.20; Zn 0.00 2.81 -2.24; O 1.59 -2.98 -1.40; O -1.59 -2.98 -1.40; O -3.13 -0.32 -2.20; O 3.13 -0.32 -2.20"}, "saddle of the hop in the easiest direction": {"energy_over_the_lowest_site_eV": 0.398, "nearest_neighbours_A": "1 Zn at 1.80", "height_over_the_clean_slab's_outermost_atom_A": 1.58, "most_displaced_atom_of_the_slab": "Zn, by 0.50 Å", "adatom's_Bader_charge_e": -0.75, "adatom's_Hirshfeld_moment_muB": 0.02, "cell's_moment_muB": 1.0, "highest_filled_and_lowest_empty_level_at_the_sampled_k_points_from_the_vacuum_eV": {"HSE06+D3(BJ)": [-7.34, -7.16]}, "adatom's_rough_share_of_the_motion_along_the_path": 0.93, "atoms_around_the_adatom_A": "F 0.00 0.00 0.00; Zn 0.00 1.09 -1.43; O 0.00 -2.40 -1.68; O -1.58 0.37 -2.54; O 1.59 0.37 -2.54; Zn -1.56 -1.56 -2.33; Zn 1.56 -1.56 -2.33; O 0.00 2.95 -1.69; Zn -3.19 1.13 -1.89; Zn 3.19 1.13 -1.89"}, "saddle of the hop in another direction": {"energy_over_the_lowest_site_eV": 1.733, "nearest_neighbours_A": "1 Zn at 2.01, 1 Zn at 2.26", "height_over_the_clean_slab's_outermost_atom_A": 0.88, "most_displaced_atom_of_the_slab": "O, by 1.50 Å, with its neighbours 1 Zn at 1.92, 1 Zn at 1.93, 1 Zn at 2.03, 1 O at 2.21, 1 Zn at 2.27 Å", "adatom's_Bader_charge_e": -0.77, "adatom's_Hirshfeld_moment_muB": 0.05, "cell's_moment_muB": 1.0, "highest_filled_and_lowest_empty_level_at_the_sampled_k_points_from_the_vacuum_eV": {"r²SCAN+rVV10": [-6.15, -5.32], "HSE06+D3(BJ)": [-6.95, -4.83]}, "adatom's_rough_share_of_the_motion_along_the_path": 0.75, "atoms_around_the_adatom_A": "F 0.00 0.00 0.00; Zn 1.67 0.29 -1.07; Zn -1.40 0.14 -1.77; O 0.44 -0.49 -2.33; Zn 0.15 -2.18 -1.49; O -1.48 2.10 -1.84; O -3.02 -0.42 -0.93; Zn 0.08 2.97 -1.16; O 1.73 2.15 -1.71; O 3.35 -0.46 -0.72; O -1.49 -3.04 -1.85; O 1.77 -3.09 -1.87; Zn -3.12 -2.23 -1.23; O -1.68 -0.52 -3.74"}, "other site 1": {"energy_over_the_lowest_site_eV": 0.307, "nearest_neighbours_A": "1 Zn at 1.91, 1 Zn at 2.07", "height_over_the_clean_slab's_outermost_atom_A": 1.41, "most_displaced_atom_of_the_slab": "Zn, by 0.84 Å", "adatom's_Bader_charge_e": -0.76, "adatom's_Hirshfeld_moment_muB": 0.0, "cell's_moment_muB": 1.0, "atoms_around_the_adatom_A": "F 0.00 0.00 0.00; Zn 0.73 1.14 -1.35; Zn -0.71 -1.32 -1.43; O -0.83 0.39 -2.43; O 0.87 -2.33 -1.37; Zn -2.40 1.21 -1.75; O 2.34 0.40 -2.31; O 0.81 3.01 -1.45; O -2.41 -2.16 -1.30; Zn 2.38 -1.56 -2.22; O -2.43 3.02 -1.43"}}, "in_the_other_searches": {"rev-vdW-DF2": {"lowest site": {"nearest_neighbours_A": "2 Zn at 2.01", "size_of_the_adatom's_moment_muB": 0.0}, "saddle of the easiest hop": {"nearest_neighbours_A": "1 Zn at 1.82", "size_of_the_adatom's_moment_muB": 0.03}}}, "clean_surface": {"band_edges_on_a_Γ_centred_2x2_mesh_from_the_vacuum_eV": {"r²SCAN+rVV10": [-5.91, -4.65], "HSE06+D3(BJ)": [-6.7, -4.17]}, "the_same_at_the_k_points_of_the_adatom's_runs,_which_can_miss_the_edges": {"r²SCAN+rVV10": [-6.07, -4.2], "HSE06+D3(BJ)": [-6.86, -3.74]}}, "free_atom": {"moment_muB": {"r²SCAN+rVV10": 1.0, "rev-vdW-DF2": 1.0, "PBEsol": 1.0, "HSE06+D3(BJ)": 1.0}}, "notes_on_the_results": {"doubts": ["In r²SCAN+rVV10 the lowest site, saddle of the hop in the easiest direction and other site 1 have partly filled or nearly touching levels, so the energy and moment there may depend on the cell and the k-mesh, and no polaron was sought.", "For the lowest site and saddle of the hop in the easiest direction, the program warned in HSE06+D3(BJ) that the gap may close between the k-points."]}, "run_times": ["r²SCAN+rVV10 relaxation of a clean slab (128 atoms): 177 s on 16 vCPUs (AMD EPYC).", "search for sites and paths on the learned potential PET-MAD-S v1.6.0 (129 atoms): 161 s on 16 vCPUs (Intel Xeon).", "r²SCAN+rVV10 single points that steer the search in the DFT code, 11 runs (129 atoms): 11 to 22 s each on one H100.", "search for sites and paths on the learned potential PET-MAD-S v1.6.0, corrected to the DFT points so far, 11 runs (129 atoms): 129 to 772 s each on 16 vCPUs (AMD EPYC, Intel Xeon).", "r²SCAN+rVV10 points that settle a minimum, and its search for lower states, in the DFT code, 2 runs (129 atoms): 52 to 61 s each on one H100.", "r²SCAN+rVV10 points that settle a saddle, and its search for lower states, in the DFT code, 6 runs (129 atoms): 52 to 76 s each on one H100.", "r²SCAN+rVV10 single point of a clean slab, with the search for lower states, in the DFT code (128 atoms): 124 s on 16 vCPUs (AMD EPYC).", "r²SCAN+rVV10 states of a free atom in the DFT code (1 atoms): 36 s on 8 vCPUs (AMD EPYC).", "r²SCAN+rVV10 single point of a clean slab, for its band edges, in the DFT code (128 atoms): 7 s on one H200.", "r²SCAN+rVV10 single points for the adatom's vibrations in the DFT code, 3 runs (129 atoms): 32 to 44 s each on one H100.", "rev-vdW-DF2 relaxation of a clean slab, 2 runs (128 atoms): 33 to 136 s each on 16 vCPUs (AMD EPYC).", "rev-vdW-DF2 single point of a clean slab, with the search for lower states, in the DFT code (128 atoms): 88 s on 16 vCPUs (AMD EPYC).", "rev-vdW-DF2 states of a free atom in the DFT code (1 atoms): 24 s on 8 vCPUs (AMD EPYC).", "rev-vdW-DF2 points that settle a minimum, and its search for lower states, in the DFT code (129 atoms): 31 s on one H100.", "rev-vdW-DF2 points that settle a saddle, and its search for lower states, in the DFT code, 5 runs (129 atoms): 35 to 57 s each on one H100.", "rev-vdW-DF2 single points that steer the search in the DFT code, 9 runs (129 atoms): 11 to 20 s each on one H100.", "PBEsol relaxation of a clean slab, 2 runs (128 atoms): 18 to 107 s each on 16 vCPUs (AMD EPYC).", "PBEsol single point of a clean slab, with the search for lower states, in the DFT code (128 atoms): 101 s on 16 vCPUs (AMD EPYC).", "PBEsol states of a free atom in the DFT code (1 atoms): 11 s on 8 vCPUs (AMD EPYC).", "PBEsol points that settle a minimum, and its search for lower states, in the DFT code (129 atoms): 37 s on one H100.", "PBEsol points that settle a saddle, and its search for lower states, in the DFT code, 3 runs (129 atoms): 38 to 59 s each on one H100.", "HSE06+D3(BJ) single point of a clean slab, with the search for lower states, in the DFT code (128 atoms): 51 s on one H200.", "HSE06+D3(BJ) states of a free atom in the DFT code (1 atoms): 23 s on 8 vCPUs (AMD EPYC).", "HSE06+D3(BJ) single point of a clean slab, for its band edges, in the DFT code (128 atoms): 11 s on one H200.", "HSE06+D3(BJ) single points, with the search for lower states, in the DFT code (129 atoms): 416 s on one H100."]}